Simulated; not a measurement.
{"formula": "LaCoAl3", "space_group": "Pnma", "property": "relaxed structure and formation energy", "method": {"name": "r²SCAN", "program": "dft", "known_error": "On magnetic metals in our tests, it missed measured formation enthalpies by 0.08 eV per atom and volumes by 2% on average. Its competing phases and elements may have used any of our builds. Put on one zero, their energies agreed within 0.13 meV per atom in nine of ten, but about one magnetic run in fifty ended in another state."}, "notes": ["A learned potential took the relaxation's first steps, and DFT finished it. No distortion of lower symmetry was looked for, except any that an order of spins or orbitals brings, so the crystal may be unstable against one.", "The hull is built from a list of measured and predicted phases of these elements, in the same method. Most of those were relaxed by a learned potential and then loosely by DFT, which in a few left the potential's cell as it was.", "In our tests the cohesive energies of 22 transition metals missed by 0.4 eV per atom on average, and a compound carries its elements' errors in proportion.", "The states at the Fermi level are averaged over about 0.1 eV.", "A label such as Al1 counts that element's sites, in the structure's order.", "The formation energy is relative to double hcp La, ferromagnetic fcc Co (lower in r²SCAN than its usual form) and fcc Al.", "Our list of phases has no other structure of this formula, so none was compared.", "r²SCAN puts the magnetic metals Cr, Fe and Co too low in energy beside many of their compounds, so one that has been made can seem unstable, most of all where that element is among its competing phases. In our tests, the formation energies of CoSb, Co₂P, Zr₂Co, HfCo₂, FeGe, FeSi and Cr₃Si lay about 0.1 to 0.2 eV per atom above measured ones, but those of Pt's alloys with Cr or Fe (CrPt₃, FePt, FePt₃ and Fe₃Pt) lay about as far below.", "r²SCAN can give a metal moments that are too large, or that the real one lacks, and can choose the wrong order."], "structure": {"cell": {"a": 8.24, "b": 4.1, "c": 10.99}, "sites": [["La", "4c", 0.1797, 0.25, 0.0064], ["Co", "4c", 0.116, 0.25, 0.3584], ["Al", "4c", 0.0489, 0.25, 0.58], ["Al", "4c", 0.3553, 0.25, 0.7297], ["Al", "4c", 0.3841, 0.25, 0.2674]], "relaxed_in": "r²SCAN", "before_relaxation": {"source": "a calculated one from the Alexandria database", "space_group": "Pnma", "cell": {"a": 8.276, "b": 4.113, "c": 11.003}, "sites": [["La", "4c", 0.1815, 0.25, 0.0071], ["Co", "4c", 0.1144, 0.25, 0.3583], ["Al", "4c", 0.0494, 0.25, 0.58], ["Al", "4c", 0.3562, 0.25, 0.7283], ["Al", "4c", 0.3841, 0.25, 0.2697]]}}, "values": {"formation_energy_eV_per_atom": -0.459, "energy_above_hull_meV_per_atom": 81, "cohesive_energy_eV_per_atom": 4.35, "band_gap_eV": 0.0, "states_at_fermi_level_per_eV_per_atom": 0.56, "unenhanced_sommerfeld_coefficient_mJ_per_K2_per_mol_of_atoms": 1.31, "density_g_per_cm3": 4.99, "volume_Å3_per_atom": 18.56, "magnetic_order": "antiferromagnetic", "kind_of_order_is_decided_in_this_method": true, "net_moment_μB_per_formula_unit": 0.0, "dimensions_of_bonding": 3, "is_polar": false, "nearest_neighbours_Å": {"Co–Al": 2.36, "La–Co": 3.11}, "neighbours": {"La": "2 Co at 3.11 Å, 11 Al at 3.14 to 3.73 Å and 2 La at 3.60 Å", "Co": "7 Al at 2.36 to 2.55 Å and 2 La at 3.11 Å", "Al1": "3 Co (1 at 2.50 and 2 at 2.55 Å), 6 Al at 2.63 to 3.01 Å and 3 La (2 at 3.14 and 1 at 3.19 Å) [distorted cuboctahedron]", "Al2": "2 Co at 2.50 Å, 6 Al at 2.63 to 3.01 Å and 4 La (2 at 3.21, 1 at 3.37 and 1 at 3.73 Å)", "Al3": "2 Co at 2.36 and 2.42 Å (168° apart), 6 Al (2 at 2.87, 2 at 2.96 and 2 at 2.97 Å) and 4 La (1 at 3.33, 2 at 3.37 and 1 at 3.48 Å) [distorted cuboctahedron]"}, "lowest_mixture_of_other_formulas": [{"formula": "LaAl2", "space_group": "Fd-3m", "share_of_atoms": 0.6, "formation_energy_eV_per_atom": -0.541, "structure_is_from": "the Materials Project"}, {"formula": "CoAl", "space_group": "Pm-3m", "share_of_atoms": 0.4, "formation_energy_eV_per_atom": -0.537, "structure_is_from": "the Materials Project"}], "energy_above_that_mixture_meV_per_atom": 81}, "run_times": {"relaxation_and_ground_state": ["The learned potential PET-OMat, first guess at the structure, which DFT may not use (20 atoms): 14 s on 4 vCPUs (AMD EPYC).", "r²SCAN single point, 2 runs (20 atoms): 15 s (108 k-points, light settings) and 25 s (36 k-points, spin-polarised) on 4 vCPUs (AMD EPYC).", "r²SCAN single point, 18 runs (spin-polarised): from 11 s to 79 s (both of those: 20 atoms, 108 k-points, light settings) on 16 vCPUs (AMD EPYC), summing to 11 min.", "r²SCAN relaxation, 2 runs (spin-polarised): 49 s (40 atoms, 72 k-points, 6 steps) and 66 s (20 atoms, 120 k-points, 8 steps) on 16 vCPUs (AMD EPYC).", "r²SCAN single point with band energies (40 atoms, 144 k-points, bands at 123 k-points, spin-polarised): 3.0 min on 16 vCPUs (AMD EPYC).", "Together these used 4.3 vCPU-hours."]}}